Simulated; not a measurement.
{"defect": "a vacancy of O", "passivant": "F", "place": "0.1 Å into the amorphous Al₂O₃ from interface 1, the upper cation-terminated (001) face of GaAs under Al₂O₃", "stack": "Al₂O₃ on Ga-terminated GaAs(001)", "series": ["the passivants of one O vacancy (at O107, a vacancy of O) in a stack of Al₂O₃ on Ga-terminated GaAs(001), by the passivant"], "model": "The clean cell has 257 atoms and is 11.3 × 11.3 Å in the plane. It repeats 18 Å of GaAs and 13 Å of amorphous Al₂O₃, with no vacuum. The cell is a periodic stack of 18 Å of GaAs(001), at its own r²SCAN lattice in the plane, and 13 Å of amorphous Al₂O₃, of about 3.2 g/cm³. The channel's two faces have 31 Ga–O and 2 Ga–H bonds. The film has just enough oxygen to close every shell. The learned potentials NEP89 and PET-MAD melted the film and cooled it over about 140 ps, with restraints that kept the faces' chosen bonds, the layers and a small dipole, and kept it from crystallising. It was chosen from several such quenches for a clean gap and a weak field in the channel, in r²SCAN. r²SCAN made and undid 24 defects in it, to let it settle, and relaxed its atoms and its period. A real interface has many local structures, and this is only one model.", "method": "Plane-wave PAW DFT in our DFT code, with waves that fade out about a cutoff of 510 eV and end at 561, the one k-point (¼, ¼, ¼) and 0.01 eV of Gaussian smearing. The meta-GGA r²SCAN and the screened hybrid HSE06 each relaxed all the atoms, at a fixed lattice. The learned potential PET-MAD, which knows no charge, relaxed 56 starts of the bare defect and 44 with the passivant, and proposed their forms. Rough neutral single points, and then the relaxed states' orbitals, suggested which charges could be stable with the Fermi level between about -1.6 and 2.7 eV on HSE06's scale below. No charge past ±4 was tried, nor past ±2 in a cell that differs from the clean one only by an O atom or an added H. r²SCAN relaxed the likeliest forms, and any that were built by rule, with the charge +2, +1, 0, −1 or −2 when bare and +1, 0 or −1 with the passivant. In each charge that the bare defect or the passivated one held, it also relaxed any new form among the lowest two that another learned potential found from those forms and 32 or more distortions. For the bare and the passivated defect that search had two rounds, whose starts and forms are counted together, repeats included. The second had more and other distortions, and handed up to twice as many forms to r²SCAN. HSE06 relaxed the lowest of them, and further starts. Each charge's lowest state was then solved again with a free spin and a search for lower electronic states. A charge counts only if it stays at the defect, and its periodic images are removed by this study's own solution of Komsa and Pasquarello's model for layered dielectrics. The single points are only of the charges that HSE06 holds. So small a cell can't show a shallow level. A layer's band edges are calculated apart, in the same functional on a k-mesh, and lined up by the potential at its inner atoms. They are the bulk material's, and lack a thin layer's confinement, though a monolayer's are those of the lone sheet. A crystal's have r²SCAN's shift from spin–orbit coupling, which nothing else has, and a glass's lie in the tails of its bands. No energy has vibrations or temperature.", "known_errors": "Against 10 measured activation energies of H₂'s reaction with dangling bonds and of the H's loss, with zero-point terms, HSE06 was 0.35 eV off on average (16% of their size). That missed our marks, but beat predicting no change between like cases. The others' mean misses were: HISS 0.36 eV (17%), r²SCAN 0.39 eV (18%). At the Si and Ge of a channel, its barriers counted from H₂ in the gas were on average 0.33 eV too low (21%), and its energies to free an H atom 0.48 eV too high (18%). Some of the measured barriers count from H₂ dissolved in the oxide, which could move that first error by 0.1 eV (6%) either way. Those are all in Si, SiGe, SiC or SiO₂, and no other material's, passivant's or step's energy was checked. r²SCAN's anharmonic X–H stretches were on average 2.6% from 12 measured ones, some of them on free surfaces. That failed our check, as it did no better between like cases than predicting no change. Against 10 measured levels of dangling bonds at Si and SiC under SiO₂, HSE06 was 0.58 eV off on average (28% of the gap). That failed our check, as it did no better between like cases than predicting no change. On Si its +1/0 levels were on average 0.31 eV too low (28%), and its 0/−1 levels 0.13 eV too high (12%). On SiC those of a C adatom over a second-layer C, which may not be the measured centre, were 2.01 eV too high (62%). Against 46 measured levels of main-group defects in bulk crystals, placed in the middle of such stacks' channels, HSE06 gave a value for 43, and was 0.13 eV off on average (7% of the gap). That missed our marks, but beat predicting no change between like cases. Against 24 measured levels of transition metals placed likewise, HSE06 was 0.18 eV off on average (13% of the gap). That passed our check. Against 9 measured levels in insulators, which are less surely assigned, HSE06 gave a value for 7, and was 0.54 eV off on average (8% of the insulator's calculated gap), mostly too low. That missed our marks, but beat predicting no change between like cases. Against 36 measured valence offsets at insulators, HSE06 was 0.73 eV off on average (36% of their size), mostly too low. That missed our marks, but beat predicting no change between like cases. HSE06's isotropic hyperfine couplings were a median of 22% from 9 measured ones. That missed our marks, but beat predicting no change between like cases. This stack's HSE06 barrier for holes from GaAs into amorphous Al₂O₃, as a mean over its interfaces, is 0.04 eV (1%) under the median of 3 laboratories' measurements, which span 0.7 eV. This stack's HSE06 barrier for electrons from the valence edge of GaAs into amorphous Al₂O₃, as a mean over its interfaces, is 0.83 eV (24%) under the median of 2 laboratories' measurements. A 4×4 k-mesh moved r²SCAN's formation energies of seven defects by up to 0.03 eV (about 1%) in a stack on Si that is 12 Å wide, and a Si vacancy's by 0.18 eV (about 5%) in one of 11 Å. The search for forms had one round unless the method says two, and it can miss a lower one, above all in a glass. After one round, a harder search put some charge over 0.1 eV lower in r²SCAN in 18 of 70 random defects, by 0.55 eV on average (19% of those formation energies) and up to 1.3. After two, a third round did so in 8 of 50 others, by 0.47 eV on average (23% of those formation energies) and up to 1.0. A state with fewer than two unpaired electrons had our DFT code's light search for lower electronic states, and its standard one lowered none of 180 such states. In 139 defects, VASP's r²SCAN levels on the same structures differed by 0.02 eV on average (0.8% of the first layer's HSE06 gap). In 73 cases drawn at random, a wider search from another seed found a passivated form over 0.1 eV lower in r²SCAN for 21, by up to 3.44 eV (74% of its binding energy). In 69 cases, VASP's r²SCAN binding energy on the same structures differed by 0.03 eV on average (0.5%).", "notes": ["The lone interstitial: In HSE06's charge −1 it brings the new bonds O130–Al252, Al133–O225, Al145–F258, O164–Al212 and Al257–F258.", "At a level outside the gap of GaAs, one of the two charges would in time give its carrier to those bands. It stays at the defect here, since this thin cell's gap is wider or its own atoms hold it.", "Bare: In HSE06 these atoms have left their sites in the clean stack, by up to 1.9 Å: in charge +2, Ga100, Al175 and Al201. The energies and levels of such a charge include that rearrangement.", "Bare: In charge 0 the atoms ended in different forms in HSE06 and r²SCAN, so part of their difference is one of structure.", "Bare: In HSE06's charge +2, +1 and 0 the stack has rebonded well beyond the defect, and an atom over 5 Å away has moved by over 1 Å. Its energy and levels include that rearrangement.", "Bare: No vacancy was annealed. An ionic glass can close up around an ionised one, so charge +2 may reach lower forms, which would raise its levels. In two bulk cells of amorphous IGZO, anneals gained 0.5 to 0.9 eV, though much of that may have been the glass's own ageing.", "Bare: The defect may have further levels in its own layer's wider gap, since a charge whose orbital lies in the bands of GaAs can't be kept on it here.", "Bare: A level within about 1 eV of an edge of amorphous Al₂O₃ may be that of a carrier which the glass traps by itself, beside the defect.", "With the passivant: The defect may have further levels in its own layer's wider gap, since a charge whose orbital lies in the bands of GaAs can't be kept on it here."], "conventions": "Edges, levels and orbitals count from each functional's own valence edge of GaAs, where that layer comes nearest to the bare defect, though a lone interstitial inside that layer counts from the edge at its own place. A built-in field makes that edge vary with depth, which moves any energy that changes the charge. A binding energy is what it takes to remove the passivant, and a reaction energy is negative where passivation gives energy off. An energy at an edge or at mid-gap has the Fermi level there in GaAs, and each defect in its lowest held charge. Atoms keep their numbers in the clean stack, added ones follow those, and z runs across the layers. Each near atom is at its periodic image nearest the defect, so a bond may cross the cell's edge. An IAO charge is an atom's charge in our DFT code's intrinsic atomic orbitals.", "band_edges_eV": {"HSE06": {"GaAs": {"valence": 0.0, "conduction": 1.25}, "amorphous Al₂O₃": {"valence": -2.76, "conduction": 2.67}}, "HISS": {"GaAs": {"valence": 0.0, "conduction": 1.62}, "amorphous Al₂O₃": {"valence": -3.27, "conduction": 3.24}}, "TASK": {"GaAs": {"valence": 0.0, "conduction": 1.56}, "amorphous Al₂O₃": {"valence": -2.35, "conduction": 3.77}}, "r²SCAN": {"GaAs": {"valence": 0.0}, "amorphous Al₂O₃": {"valence": -2.14, "conduction": 2.23}}, "G₀W₀ from HSE06, in the bulk crystal, on HSE06's scale, with no like correction to the defect's levels": {"known_error": "G₀W₀'s edges aren't shown to be better than the hybrids'. It has no vertex terms or vibrations, its gap of Si is 1.41 eV, or 26% over the 1.12 measured at room temperature, and a start from r²SCAN made seven crystals' gaps 6 to 15% narrower.", "GaAs": {"valence": -0.58, "conduction": 0.91}}}, "binding_energy_eV": {"against a free F atom": {"with both in charge +1": {"HSE06": 5.29, "HISS": 5.42, "r²SCAN": 5.58}, "with both in charge 0": {"HSE06": 4.42, "HISS": 4.59, "r²SCAN": 4.88}, "with both in charge −1": {"HSE06": 6.07, "HISS": 6.38, "r²SCAN": 6.26}, "at the valence edge": {"HSE06": 3.68, "HISS": 3.73, "r²SCAN": 4.24}, "at mid-gap": {"HSE06": 4.31, "HISS": 4.54, "r²SCAN": 4.66}, "at the conduction edge": {"HSE06": 5.11, "HISS": 5.47, "r²SCAN": 5.09}}, "against interstitial F, as found at one place 5.5 Å into the amorphous Al₂O₃": {"at the conduction edge, where HSE06 gives that the charge −1": {"HSE06": 0.99}}}, "reaction_energy_at_mid-gap_eV": {"exchanging atoms with F₂ molecules": {"HSE06": -3.53, "HISS": -3.89, "r²SCAN": -3.81}, "from HF, giving off 1/2 H₂": {"r²SCAN": -0.99}}, "effect on the gap of GaAs": {"bare, it has the charge +2 across the gap, as a fixed charge or an ionised donor; with the passivant, it has a deep level in the gap": ["HSE06"], "bare, it has a deep level in the gap; with the passivant, it has a deep level in the gap": ["HISS", "TASK"], "bare, it has the charge +2 across the gap, as a fixed charge or an ionised donor; with the passivant, it has the charge +1 across the gap, as a fixed charge or an ionised donor": ["r²SCAN"]}, "lowest_held_charges_as_the_Fermi_level_rises_through_that_gap": {"bare": {"HSE06": ["+2"], "HISS": ["+2", "0"], "TASK": ["+2", "0"], "r²SCAN": ["+2"]}, "passivated": {"HSE06": ["+1", "−1"], "HISS": ["+1", "−1"], "TASK": ["+1", "−1"], "r²SCAN": ["+1"]}}, "charge_transition_levels_eV": {"bare": {"+2/+1, which are never the lowest together in HSE06": {"HSE06": 1.61, "HISS": 1.7, "TASK": 1.05, "r²SCAN": 1.35}, "+2/0": {"r²SCAN": 1.1}, "+1/0, which are never the lowest together in HSE06": {"HSE06": 0.98, "HISS": 1.27, "TASK": 0.93}, "0/−1, which are never the lowest together in HSE06": {"r²SCAN": 1.64}, "0/−2": {"HSE06": 1.79, "HISS": 2.1, "TASK": 1.69, "r²SCAN": 1.42}, "−1/−2, which are never the lowest together in HSE06": {"HSE06": 1.46, "HISS": 1.68, "TASK": 1.53, "r²SCAN": 1.2}}, "passivated": {"+1/0, which are never the lowest together in HSE06": {"HSE06": 1.85, "HISS": 2.11, "TASK": 1.83, "r²SCAN": 1.55}, "+1/−1": {"HSE06": 1.16, "HISS": 1.42, "TASK": 1.07, "r²SCAN": 0.91}, "0/−1, which are never the lowest together in HSE06": {"HSE06": 0.47, "HISS": 0.73, "TASK": 0.32, "r²SCAN": 0.26}}}, "agreement_of_the_functionals": {"spread_of_the_binding_energy_at_mid-gap": "0.35 eV, or 8% of HSE06's binding energy", "all_give_the_reaction_with_the_elements_one_sign": true}, "bare_at_mid-gap_in_HSE06": [{"charge": "+2", "net_spin_moment_mu_B": 0, "atoms": [{"atom": "Al172", "bonds_angstrom": {"O109": 1.733, "O206": 1.77, "O116": 1.808, "O234": 1.813}, "bond_angles_degrees": [94.8, 97.4, 109.2, 110.2, 119.2, 121.6], "iao_charge": 1.36, "iao_charge_in_the_clean_stack": 1.33}, {"atom": "Ga99", "bonds_angstrom": {"O111": 1.879, "O114": 1.961, "As89": 2.454, "As96": 2.579}, "bond_angles_degrees": [78.7, 98.1, 105.8, 110.4, 128.9, 139.7], "iao_charge": 0.69, "iao_charge_in_the_clean_stack": 0.68}, {"atom": "Ga100", "bonds_angstrom": {"O112": 1.888, "O113": 1.927, "O222": 1.959, "As91": 2.422}, "bond_angles_degrees": [81.1, 81.3, 92.2, 103.1, 130.3, 147.4], "iao_charge": 0.83, "iao_charge_in_the_clean_stack": 0.82}, {"atom": "As92", "bonds_angstrom": {"Ga103": 2.381, "Ga87": 2.424, "Ga84": 2.433}, "bond_angles_degrees": [97.5, 100.9, 106.0], "iao_charge": -0.19, "iao_charge_in_the_clean_stack": -0.12}, {"atom": "O112", "bonds_angstrom": {"Al201": 1.801, "Ga100": 1.888, "Al175": 1.935}, "bond_angles_degrees": [92.0, 92.9, 94.5], "iao_charge": -0.87, "iao_charge_in_the_clean_stack": -0.86}, {"atom": "Al137", "bonds_angstrom": {"O211": 1.746, "O106": 1.784, "O251": 1.798, "O179": 1.799}, "bond_angles_degrees": [93.9, 98.2, 105.9, 109.1, 115.1, 128.5], "iao_charge": 1.35, "iao_charge_in_the_clean_stack": 1.29}, {"atom": "O113", "bonds_angstrom": {"Al175": 1.751, "Ga101": 1.85, "Ga100": 1.927}, "bond_angles_degrees": [97.7, 125.4, 131.0], "iao_charge": -0.8}, {"atom": "Al201", "bonds_angstrom": {"O222": 1.786, "O112": 1.801, "O227": 1.802, "O234": 1.879, "O237": 1.99}, "iao_charge": 1.33, "iao_charge_in_the_clean_stack": 1.27}], "distances_across_the_defect_angstrom": {"Al172–Ga100": 4.2, "Al172–Ga99": 5.22, "Ga99–Ga100": 6.2}, "new_bonds_angstrom": {"Ga99–O114": 1.96, "Ga100–O113": 1.93, "O112–Al175": 1.94, "O140–Al203": 2.14, "Al159–O164": 2.01, "Al159–O256": 1.85, "O168–Al170": 1.87, "O168–Al215": 1.94, "O171–Al185": 2.03, "Al172–O206": 1.77, "Al175–O251": 1.84, "O189–Al226": 1.83, "Al200–O233": 2.21, "Al201–O234": 1.88}, "broken_bonds_angstrom": {"As92–Ga100": 3.12, "O112–Al137": 2.84, "O113–Al201": 3.43, "O114–Al200": 3.72, "Al141–O214": 2.63, "Al159–O234": 3.68, "O160–Al217": 2.84, "O168–Al192": 3.2, "Al175–O233": 3.23, "Al180–O208": 2.59, "Al181–O211": 2.55, "O189–Al240": 3.37, "Al201–O251": 3.41, "O206–Al215": 3.01}, "largest_move_of_a_host_atom_angstrom": {"within 5 Å": 1.56, "beyond": 1.92}, "included_correction_for_periodic_images_eV": 0.16}], "passivated_in_HSE06": [{"charge": "+1", "net_spin_moment_mu_B": 0, "atoms": [{"atom": "F258", "bonds_angstrom": {"Al172": 1.743, "Ga100": 2.186}, "bond_angles_degrees": [121.4], "iao_charge": -0.51}, {"atom": "Ga100", "bonds_angstrom": {"O112": 1.787, "F258": 2.186, "As92": 2.407, "As91": 2.46}, "bond_angles_degrees": [83.2, 102.0, 103.4, 106.1, 119.3, 142.5], "iao_charge": 0.71, "iao_charge_in_the_clean_stack": 0.82}, {"atom": "O222", "bonds_angstrom": {"Al201": 1.733, "Al215": 1.77, "Al172": 2.018}, "bond_angles_degrees": [92.9, 131.2, 135.9], "iao_charge": -0.91, "iao_charge_in_the_clean_stack": -0.87}, {"atom": "O112", "bonds_angstrom": {"Al201": 1.734, "Ga100": 1.787}, "bond_angles_degrees": [117.8], "iao_charge": -0.84, "iao_charge_in_the_clean_stack": -0.86}, {"atom": "Al137", "bonds_angstrom": {"O251": 1.787, "O211": 1.79, "O179": 1.81, "O106": 1.821}, "bond_angles_degrees": [87.4, 91.3, 103.7, 112.9, 119.1, 126.2], "iao_charge": 1.34, "iao_charge_in_the_clean_stack": 1.29}, {"atom": "O113", "bonds_angstrom": {"Al175": 1.669, "Ga101": 1.799}, "bond_angles_degrees": [121.1], "iao_charge": -0.88}, {"atom": "Al201", "bonds_angstrom": {"O222": 1.733, "O112": 1.734, "O227": 1.756, "O237": 1.859}, "bond_angles_degrees": [88.7, 99.8, 106.4, 107.2, 126.0, 130.5], "iao_charge": 1.34, "iao_charge_in_the_clean_stack": 1.27}, {"atom": "O114", "bonds_angstrom": {"Al167": 1.807, "Ga102": 1.865, "Ga99": 1.97}, "bond_angles_degrees": [98.6, 125.0, 134.6], "iao_charge_in_the_clean_stack": -0.86}], "new_bonds_angstrom": {"Ga99–O114": 1.97, "Ga100–F258": 2.19, "Al147–O211": 2.19, "Al172–O222": 2.02, "Al172–F258": 1.74, "O234–Al246": 2.08}, "broken_bonds_angstrom": {"Ga100–O222": 3.06, "O112–Al137": 2.66, "O113–Al201": 2.95, "O114–Al200": 3.32, "Al181–O211": 2.81, "Al192–O255": 2.44, "Al201–O251": 2.91}, "largest_move_of_a_host_atom_angstrom": {"within 5 Å": 1.02, "beyond": 0.46}, "included_correction_for_periodic_images_eV": 0.06, "near_atoms_angstrom": {"F258": [0.26, 0.33, -0.06], "Al172": [-0.71, 1.37, 0.95], "Ga100": [2.21, 0.97, -0.8], "O111": [-0.79, -2.34, 1.07], "O116": [-2.49, 0.84], "Ga99": [-1.26, -2.36, -0.71], "O135": [1.25, -1.13, 2.42], "O234": [-0.91, 0.86, 2.7], "O222": [0.94, 2.3, 1.65], "As96": [-2.24, -0.58, -2.11], "O109": [-1.08, 3.01, 0.41], "O112": [3.19, 0.99, 0.69], "As91": [2.41, -2.26], "Al240": [-0.13, -0.66, 3.51], "Al192": [-2.86, 2.07], "Ga83": [-0.74, 0.92, -3.48], "Al201": [2.55, 1.82, 2.07], "As92": [3.45, -0.48, -2.27], "Al215": [0.16, 3.89, 1.62], "O114": [-2.58, -3.64, -0.01], "O227": [2.99, 0.68, 3.34], "Al167": [-2.01, -3.71, 1.7], "O179": [-4.38, -0.71, 2.39], "O211": [4.55, -1.32, 2.46], "O106": [-5.38, -0.2, 0.04], "O237": [3.27, 3.19, 3.1], "O113": [4.01, 3.79, 0.45], "Al137": [5.44, 0.07, 1.77], "Ga102": [-3.7, -4.71, -1.06], "O251": [5.4, 1.64, 2.62], "Al175": [4.33, 4.14, 2.05], "Ga101": [5.16, 4.27]}}, {"charge": "0", "net_spin_moment_mu_B": 1, "atoms": [{"atom": "F258", "bonds_angstrom": {"Al172": 1.751, "Ga99": 2.095}, "bond_angles_degrees": [131.4], "iao_charge": -0.5}, {"atom": "Ga100", "bonds_angstrom": {"O112": 1.883, "As92": 2.47, "As91": 2.683}, "bond_angles_degrees": [95.4, 102.9, 136.8], "iao_charge": 0.46, "iao_charge_in_the_clean_stack": 0.82}, {"atom": "O222", "bonds_angstrom": {"Al201": 1.734, "Al215": 1.793, "Al172": 2.098}, "bond_angles_degrees": [90.2, 130.6, 138.1], "iao_charge": -0.9, "iao_charge_in_the_clean_stack": -0.87}, {"atom": "O113", "bonds_angstrom": {"Al175": 1.693, "Ga101": 1.826}, "bond_angles_degrees": [116.1], "iao_charge": -0.87}, {"atom": "Al201", "bonds_angstrom": {"O222": 1.734, "O227": 1.753, "O112": 1.765, "O237": 1.854}, "bond_angles_degrees": [90.3, 95.7, 108.3, 113.7, 123.4, 124.1], "iao_charge": 1.34, "iao_charge_in_the_clean_stack": 1.27}, {"atom": "Al181", "bonds_angstrom": {"O255": 1.774, "O233": 1.787, "O110": 1.88, "O242": 1.894}, "bond_angles_degrees": [85.5, 93.2, 102.3, 109.2, 120.4, 143.5], "iao_charge": 1.37, "iao_charge_in_the_clean_stack": 1.32}, {"atom": "O211", "bonds_angstrom": {"Al150": 1.78, "Al137": 1.832, "Al147": 2.091}, "bond_angles_degrees": [95.5, 116.9, 140.5], "iao_charge": -0.9, "iao_charge_in_the_clean_stack": -0.89}, {"atom": "Al192", "bonds_angstrom": {"O111": 1.857, "O168": 1.88, "O135": 1.882, "O189": 1.933, "O110": 2.065}, "iao_charge": 1.3, "iao_charge_in_the_clean_stack": 1.28}], "new_bonds_angstrom": {"Ga99–F258": 2.09, "Al147–O211": 2.09, "Al172–O222": 2.1, "Al172–F258": 1.75}, "broken_bonds_angstrom": {"Ga100–O222": 3.25, "O113–Al201": 2.84, "Al181–O211": 2.79, "Al192–O255": 2.58, "Al201–O251": 2.82}, "largest_move_of_a_host_atom_angstrom": {"within 5 Å": 1.45, "beyond": 0.42}, "hirshfeld_spins": {"Ga100": 0.34, "As92": 0.1, "As91": 0.09}, "hyperfine_couplings_MHz": [{"atom": "Ga100", "isotope": "Ga-69", "isotropic": 3573.2, "principal_values": [3518.1, 3526.4, 3675.2]}, {"atom": "As91", "isotope": "As-75", "isotropic": 503.8, "principal_values": [483.0, 492.0, 536.3]}, {"atom": "Ga83", "isotope": "Ga-69", "isotropic": 340.8, "principal_values": [328.4, 331.3, 362.8]}, {"atom": "As92", "isotope": "As-75", "isotropic": 238.2, "principal_values": [206.0, 210.2, 298.6]}], "localised_orbitals": [{"eV": 0.53, "spin": "up", "filling": 1.0, "share_on_the_near_atoms": 0.51, "largest_shares": {"Ga100": 0.3, "As92": 0.1, "As91": 0.1, "Ga83": 0.05}}, {"eV": 1.54, "spin": "down", "filling": 0.0, "share_on_the_near_atoms": 0.42, "largest_shares": {"Ga100": 0.23, "As92": 0.08, "As91": 0.07, "Ga83": 0.06}}], "included_correction_for_periodic_images_eV": 0.0}, {"charge": "−1", "net_spin_moment_mu_B": 0, "atoms": [{"atom": "F258", "bonds_angstrom": {"Al172": 1.729, "Ga100": 2.11}, "bond_angles_degrees": [119.0], "iao_charge": -0.5}, {"atom": "Ga102", "bonds_angstrom": {"O114": 1.831, "As93": 2.408, "Ga99": 2.416, "As94": 2.494}, "bond_angles_degrees": [95.1, 107.1, 108.8, 113.4, 113.4, 117.8], "iao_charge": 0.26, "iao_charge_in_the_clean_stack": 0.65}, {"atom": "O105", "bonds_angstrom": {"Al200": 1.806, "Ga101": 1.905, "Al175": 1.909}, "bond_angles_degrees": [88.7, 91.7, 149.7], "iao_charge": -0.87}, {"atom": "O160", "bonds_angstrom": {"Al226": 1.763, "Al191": 1.847, "Al149": 1.887}, "bond_angles_degrees": [99.5, 111.9, 133.6], "iao_charge": -0.88}, {"atom": "Al217", "bonds_angstrom": {"O237": 1.76, "O134": 1.765, "O233": 1.777, "O219": 1.781}, "bond_angles_degrees": [93.9, 95.7, 104.4, 106.1, 122.7, 125.4], "iao_charge": 1.36, "iao_charge_in_the_clean_stack": 1.34}], "new_bonds_angstrom": {"Ga99–Ga102": 2.42, "Ga100–F258": 2.11, "O105–Al175": 1.91, "Al172–F258": 1.73}, "broken_bonds_angstrom": {"Ga102–O105": 3.69, "O160–Al217": 2.58}, "largest_move_of_a_host_atom_angstrom": {"within 5 Å": 1.11, "beyond": 1.05}, "included_correction_for_periodic_images_eV": 0.04}], "higher_forms_with_the_passivant": {"charge +1": {"r²SCAN": [{"eV_higher": 0.58, "net_spin_moment_mu_B": 0, "new_bonds_angstrom": {"Al172–F258": 1.74}}, {"eV_higher": 0.75, "net_spin_moment_mu_B": 0, "new_bonds_angstrom": {"Al172–O222": 1.81, "Al172–F258": 1.74}, "broken_bonds_angstrom": {"Ga100–O222": 3.1, "O116–Al172": 2.9}}]}, "charge 0": {"HSE06": [{"eV_higher": 0.17, "net_spin_moment_mu_B": 1, "new_bonds_angstrom": {"Ga99–F258": 2.12, "Al172–F258": 1.72}, "broken_bonds_angstrom": {"Ga100–O222": 2.9}}], "r²SCAN": [{"eV_higher": 0.14, "net_spin_moment_mu_B": 1, "new_bonds_angstrom": {"Ga99–F258": 2.11, "Al172–F258": 1.72}, "broken_bonds_angstrom": {"Ga100–O222": 2.91}}, {"eV_higher": 0.35, "net_spin_moment_mu_B": 1, "new_bonds_angstrom": {"Ga100–F258": 2.1, "Al172–O222": 1.8, "Al172–F258": 1.73}, "broken_bonds_angstrom": {"Ga100–O222": 3.11, "O116–Al172": 2.95}}]}, "charge −1": {"HSE06": [{"eV_higher": 0.05, "net_spin_moment_mu_B": 0, "new_bonds_angstrom": {"Ga99–Ga102": 2.42, "Ga100–F258": 2.1, "O105–Al175": 1.9, "Al172–O222": 1.8, "Al172–F258": 1.73}, "broken_bonds_angstrom": {"Ga100–O222": 3.11, "Ga102–O105": 3.76, "O116–Al172": 2.86, "O160–Al217": 2.68}}], "r²SCAN": [{"eV_higher": 0.06, "net_spin_moment_mu_B": 0, "new_bonds_angstrom": {"Ga99–Ga102": 2.41, "Ga100–F258": 2.11, "O105–Al175": 1.91, "Al172–O222": 1.81, "Al172–F258": 1.73}, "broken_bonds_angstrom": {"Ga100–O222": 3.11, "Ga102–O105": 3.77, "O116–Al172": 2.8, "O160–Al217": 2.68}}, {"eV_higher": 0.71, "net_spin_moment_mu_B": 0, "new_bonds_angstrom": {"Ga99–F258": 2.08, "Al147–O211": 2.08, "Al172–O222": 2.12, "Al172–F258": 1.75}, "broken_bonds_angstrom": {"Ga100–O222": 3.34, "O113–Al201": 2.85, "Al181–O211": 2.8, "Al192–O255": 2.56, "Al201–O251": 2.84}}, {"eV_higher": 0.75, "net_spin_moment_mu_B": 0, "new_bonds_angstrom": {"Ga99–Ga100": 2.72, "Ga99–F258": 2.17, "Al172–F258": 1.66}, "broken_bonds_angstrom": {"As91–Ga100": 2.91, "Ga100–O222": 3.33, "O160–Al217": 2.52, "Al201–O251": 2.53}}]}}, "run_times": ["r²SCAN relaxation in our DFT code (257 atoms): 99 s on 16 vCPUs (AMD EPYC).", "search of the defect's forms with the learned potential PET-MAD, 6 runs (256 to 258 atoms): 151 to 589 s each on 16 vCPUs (AMD EPYC, Intel Xeon).", "r²SCAN single point with a search for lower states in our DFT code (257 atoms): 109 s on 32 vCPUs (AMD EPYC).", "r²SCAN rough single points on the proposed forms in our DFT code, 20 runs (256 to 258 atoms): 129 to 320 s each on 16 vCPUs (AMD EPYC, Intel Xeon, Intel Xeon 6975P-C).", "r²SCAN relaxation in our DFT code, 81 runs (256 to 258 atoms): 12 to 43 s each on one H100.", "relaxations with a learned potential, and not DFT, 18 runs (256 to 258 atoms): 4 to 21 s each on one shared H100.", "r²SCAN single point with a search for lower states in our DFT code, 13 runs (256 to 258 atoms): 15 to 21 s each on one H100.", "HSE06 relaxation in our DFT code (257 atoms): 25 s on one H200.", "HSE06 single point with a search for lower states in our DFT code (257 atoms): 46 s on one H200.", "HSE06 relaxation in our DFT code, 14 runs (256 to 258 atoms): 20 to 51 s each on one H100.", "HSE06 single point with a search for lower states in our DFT code, 9 runs (256 to 258 atoms): 48 to 68 s each on one H100.", "HISS single point with a search for lower states in our DFT code, 8 runs (256 to 257 atoms): 62 to 82 s each on one H100.", "HISS single point with a search for lower states in our DFT code (257 atoms): 120 s on one H200.", "TASK single point with a search for lower states in our DFT code, 8 runs (256 to 257 atoms): 15 to 21 s each on one H100.", "TASK single point with a search for lower states in our DFT code (257 atoms): 106 s on 32 vCPUs (AMD EPYC)."]}